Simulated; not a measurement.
{"material": "Ta₂C on SiGe(001)", "family": "metallic compounds on silicon and germanium", "design": {"semiconductor": "SiGe", "face": "(001)", "contact": "Ta2C"}, "name": "Ta₂C on SiGe(001)", "semiconductor": "SiGe", "semiconductor_face": "(001)", "contact": "Ta2C", "contact_structure": "relaxed from COD 8101059", "contact_space_group": "P-3m1", "spin": "none, so any magnetic order is left out", "terminating_element": null, "segregated_element": null, "method": "Periodic cells of alternating semiconductor and contact, each with two interfaces and its own orientation of the contact, which takes the strain. The learned potential PET-MAD chose each cell's endings and arrangement. Our DFT code then relaxed all but the semiconductor's middle in r²SCAN (PAW, 480 eV). A barrier joins r²SCAN's Fermi level to the bulk's HSE06 band edges through the electrostatic potential in that middle, with spin–orbit coupling in the valence edge. It and the interface energy are means of the cell's two interfaces. The interface energy is against the bulk semiconductor and the strained contact, whose strain energy is the learned potential's, at the chemical potentials given, which are in the middle of any range that is left free, and against the pure element for any added atoms. That with no reservoir has each cell at the potentials that favour it least, of those that the two crystals allow. A relaxation has settled once its forces are under 0.12 eV/Å and the next step promises under 0.03 eV, or once they are under 0.35 eV/Å and two steps have gained under 0.03 eV.", "check_against_measurements": {"summary": "This method failed its comparison with measurements on such contacts. Against published barriers of 12 compound contacts on Si and Ge, half of them sputtered nitrides and most with one reading, it was 0.30 eV off (root mean square). The difference between two contacts was 0.36 eV off, which is worse than the 0.26 eV of predicting none, and had the right sign in only 7 of 18 pairs that differ by 0.2 eV or more. Three of the nitrides, including the worst miss, had an amorphous layer at the interface, which the calculation lacks, but it fails without them too. SiGe and interface energies are unchecked. So these values are this method's, and aren't known to be a real contact's.", "properties": {}}, "notes": ["with one cell, the barrier is that of the arrangement found, and another search could give a different one", "every interface is clean and at 0 K; the search lets the outer 3 to 4 Å of each crystal mix, which for a reactive metal can take up most or all of the contact, as that may be only 11 Å thick", "the search is short and can miss the lowest arrangement, and the barriers have no image lowering or band bending", "the k-mesh is shifted to leave out the zone's centre, so states at a band's very edge aren't sampled; a negative barrier means that the Fermi level lies in the band, and its size is rough", "VASP supplied the band edges' small steps from the k-mesh to the true extrema, and the spin–orbit shift", "SiGe is an ordered crystal, which stands for the alloy with equal parts"], "electron_barrier_eV": 0.48, "hole_barrier_eV": 0.55, "hse06_band_gap_eV": 1.03, "interface_energy_J_per_m2": 1.36, "interface_energy_with_no_reservoir_J_per_m2": 1.48, "values_are": "means over the cells", "cells_without_a_result": 0, "barrier_standard_error_eV": 0.21, "barrier_standard_error_is": "from the difference between a cell's two interfaces", "chemical_potentials_against_the_elements_eV": {"Si": 0.01, "Ge": 0.01, "Ta": -0.55, "C": -1.11}, "cells": [{"contact_face": "(0001)", "contact_strains_percent": [2.9, -1.0], "area_angstrom2": 76.9, "formula": "C27Ge42Si41Ta56", "electron_barrier_eV": 0.48, "hole_barrier_eV": 0.55, "interface_energy_J_per_m2": 1.36, "rough_electron_barriers_at_the_semiconductors_upper_and_lower_faces_from_the_field_in_its_middle_eV": [0.69, 0.28], "depth_of_the_deepest_atom_whose_bonding_differs_from_the_bulks_angstrom": 5.5, "k_mesh": [6, 2, 1], "largest_force_eV_per_angstrom": 0.183, "relaxation_settled": true, "thickest_mixed_layer_angstrom": 0.4, "contact_atoms": 83, "contact_atoms_over_3.6_angstrom_from_the_semiconductors": 57, "structure_from_the_learned_potential": {"lattice_angstrom": [[3.921, 3.921, 0.0], [-11.762, 7.841, 0.0], [3.128, -0.855, 37.193]], "species": ["Ta", "Ta", "Ta", "Ta", "Ta", "Ta", "Ta", "Ta", "Ta", "C", "C", "C", "C", "C", "C", "C", "C", "C", "Ta", "Ta", "Ta", "Ta", "Ta", "Ta", "Ta", "Ta", "Ta", "Ge", "Si", "Si", "Si", "Si", "Ta", "Ge", "Ta", "Ge", "Si", "Ge", "Ge", "Ge", "Ge", "Ge", "Si", "Si", "Si", "Si", "Si", "Ge", "Ge", "Ge", "Ge", "Ge", "Si", "Si", "Si", "Si", "Si", "Ge", "Ge", "Ge", "Ge", "Ge", "Si", "Si", "Si", "Si", "Si", "Ge", "Ge", "Ge", "Ge", "Ge", "Si", "Si", "Si", "Si", "Si", "Ge", "Ge", "Ge", "Ge", "Ge", "Si", "Si", "Si", "Si", "Si", "Ge", "Ge", "Ge", "Ge", "Ge", "Si", "Si", "Si", "Si", "Si", "Ge", "Ge", "Ge", "Ge", "Ge", "Si", "Ge", "Ge", "Ge", "Si", "Ge", "Si", "Si", "Si", "Si", "Ta", "Ta", "Ta", "Ta", "Ta", "Ta", "Ta", "Ta", "Ta", "C", "C", "C", "C", "C", "C", "C", "C", "C", "Ta", "Ta", "Ta", "Ta", "Ta", "Ta", "Ta", "Ta", "Ta", "Ta", "Ta", "Ta", "Ta", "Ta", "Ta", "Ta", "Ta", "Ta", "C", "C", "C", "C", "C", "C", "C", "C", "C", "Ta", "Ta", "Ta", "Ta", "Ta", "Ta", "Ta", "Ta", "Ta"], "cartesian_positions_angstrom": [[-5.32, 6.51, -14.146], [-2.277, 7.359, -14.142], [-3.123, 4.303, -14.135], [-4.45, 9.567, -14.108], [-0.083, 5.182, -14.112], [-7.481, 8.705, -14.084], [-0.962, 2.144, -14.091], [-10.543, 7.823, -14.058], [2.094, 3.025, -14.058], [-6.622, 5.186, -12.925], [-0.528, 6.938, -12.918], [-3.572, 6.042, -12.92], [-8.788, 7.385, -12.864], [-5.728, 8.281, -12.859], [0.778, 1.735, -12.856], [-7.898, 10.454, -12.837], [-1.386, 3.884, -12.849], [1.642, 4.752, -12.82], [-4.872, 4.782, -11.71], [-3.995, 7.786, -11.676], [-7.014, 6.943, -11.668], [-1.813, 5.658, -11.648], [-2.737, 2.591, -11.622], [-9.211, 9.151, -11.612], [-0.502, 0.473, -11.582], [0.322, 3.478, -11.587], [-6.146, 10.015, -11.514], [-7.792, 5.397, -9.601], [-8.25, 10.638, -9.622], [-0.163, 5.221, -9.599], [-5.252, 6.372, -9.632], [-1.65, 1.942, -9.31], [-8.022, 8.054, -9.308], [1.11, 1.841, -9.292], [-3.855, 3.925, -9.226], [-2.614, 6.418, -9.289], [-6.082, 9.934, -8.807], [-1.6, 3.948, -7.833], [1.976, 3.93, -7.778], [-5.987, 4.328, -7.664], [-5.824, 7.803, -7.629], [-9.961, 7.97, -7.46], [-0.143, 0.011, -6.178], [-3.901, 7.855, -6.2], [-7.836, 7.837, -6.25], [0.109, 3.918, -6.218], [-3.839, 3.901, -6.368], [0.0, 1.96, -4.852], [-7.841, 5.881, -4.852], [-7.841, 9.802, -4.852], [0.0, 5.881, -4.852], [-3.921, 5.881, -4.852], [-5.881, 9.802, -3.465], [-1.96, 5.881, -3.465], [-5.881, 5.881, -3.465], [1.96, 1.96, -3.465], [-1.96, 1.96, -3.465], [-9.802, 7.841, -2.079], [-5.881, 3.921, -2.079], [-5.881, 7.841, -2.079], [1.96, 3.921, -2.079], [-1.96, 3.921, -2.079], [-3.921, 7.841, -0.693], [0.0, 3.921, -0.693], [-3.921, 3.921, -0.693], [-7.841, 7.841, -0.693], [0.0, 0.0, -0.693], [-7.841, 5.881, 0.693], [0.0, 5.881, 0.693], [-3.921, 5.881, 0.693], [-7.841, 9.802, 0.693], [0.0, 1.96, 0.693], [-1.96, 5.881, 2.079], [1.96, 1.96, 2.079], [-1.96, 1.96, 2.079], [-5.881, 5.881, 2.079], [-5.881, 9.802, 2.079], [-5.881, 3.921, 3.465], [1.96, 3.921, 3.465], [-1.96, 3.921, 3.465], [-5.881, 7.841, 3.465], [-9.802, 7.841, 3.465], [0.0, 3.921, 4.852], [-7.841, 7.841, 4.852], [0.0, 0.0, 4.852], [-3.921, 3.921, 4.852], [-3.921, 7.841, 4.852], [-0.031, 5.858, 6.173], [-7.847, 9.838, 6.25], [0.021, 1.953, 6.254], [-3.939, 5.934, 6.278], [-7.781, 5.817, 6.288], [-2.01, 2.048, 7.529], [-5.874, 9.728, 7.627], [-1.937, 5.886, 7.62], [-9.803, 9.793, 7.705], [-5.844, 5.869, 7.811], [1.812, 4.071, 8.9], [-2.539, 3.943, 8.892], [-6.606, 7.87, 8.992], [-5.098, 3.821, 8.976], [-9.404, 7.735, 9.011], [-0.08, 0.089, 10.056], [0.626, 4.858, 11.005], [-3.959, 6.217, 11.112], [-7.249, 5.178, 11.155], [-1.824, 4.12, 11.22], [0.688, 1.942, 11.238], [-1.128, 6.944, 11.269], [-5.932, 8.388, 11.284], [-9.062, 6.992, 11.337], [-8.266, 10.026, 11.362], [3.053, 4.314, 13.171], [-3.108, 2.631, 13.186], [-0.078, 3.45, 13.228], [-5.3, 4.795, 13.268], [-9.597, 9.077, 13.308], [-2.254, 5.676, 13.298], [-7.409, 6.938, 13.342], [-6.563, 9.956, 13.355], [-4.407, 7.822, 13.369], [-1.361, 2.137, 14.427], [1.703, 3.026, 14.45], [-0.476, 5.224, 14.469], [-3.537, 4.33, 14.49], [-10.959, 7.81, 14.507], [-2.642, 7.407, 14.55], [-5.696, 6.506, 14.582], [-7.875, 8.671, 14.578], [-4.815, 9.568, 14.595], [1.266, 4.772, 15.676], [0.377, 1.728, 15.71], [-1.779, 3.885, 15.708], [-0.892, 6.942, 15.741], [-8.346, 10.44, 15.751], [-3.946, 6.059, 15.777], [-9.211, 7.387, 15.793], [-6.998, 5.205, 15.807], [-6.143, 8.254, 15.821], [-7.437, 6.951, 18.217], [-4.386, 7.823, 18.21], [-9.609, 9.127, 18.184], [-6.564, 9.996, 18.207], [-0.019, 3.465, 18.144], [3.03, 4.334, 18.158], [-2.201, 5.646, 18.168], [-3.068, 2.596, 18.15], [-5.254, 4.776, 18.192], [-7.872, 8.696, 19.448], [-4.82, 9.567, 19.454], [1.719, 3.033, 19.407], [-10.919, 7.824, 19.429], [-0.452, 5.209, 19.395], [-1.325, 2.16, 19.394], [-2.634, 7.388, 19.429], [-3.502, 4.337, 19.408], [-5.688, 6.517, 19.447], [-6.126, 8.262, 20.695], [-6.992, 5.209, 20.685], [-8.311, 10.442, 20.676], [-9.181, 7.393, 20.691], [1.287, 4.775, 20.639], [0.407, 1.727, 20.653], [-0.886, 6.949, 20.647], [-1.758, 3.903, 20.636], [-3.937, 6.079, 20.666]]}, "structure_relaxed_in_r2scan": {"lattice_angstrom": [[3.921, 3.921, 0.0], [-11.762, 7.841, 0.0], [3.058, -0.592, 37.174]], "species": ["Ta", "Ta", "Ta", "Ta", "Ta", "Ta", "Ta", "Ta", "Ta", "C", "C", "C", "C", "C", "C", "C", "C", "C", "Ta", "Ta", "Ta", "Ta", "Ta", "Ta", "Ta", "Ta", "Ta", "Ge", "Si", "Si", "Si", "Si", "Ta", "Ge", "Ta", "Ge", "Si", "Ge", "Ge", "Ge", "Ge", "Ge", "Si", "Si", "Si", "Si", "Si", "Ge", "Ge", "Ge", "Ge", "Ge", "Si", "Si", "Si", "Si", "Si", "Ge", "Ge", "Ge", "Ge", "Ge", "Si", "Si", "Si", "Si", "Si", "Ge", "Ge", "Ge", "Ge", "Ge", "Si", "Si", "Si", "Si", "Si", "Ge", "Ge", "Ge", "Ge", "Ge", "Si", "Si", "Si", "Si", "Si", "Ge", "Ge", "Ge", "Ge", "Ge", "Si", "Si", "Si", "Si", "Si", "Ge", "Ge", "Ge", "Ge", "Ge", "Si", "Ge", "Ge", "Ge", "Si", "Ge", "Si", "Si", "Si", "Si", "Ta", "Ta", "Ta", "Ta", "Ta", "Ta", "Ta", "Ta", "Ta", "C", "C", "C", "C", "C", "C", "C", "C", "C", "Ta", "Ta", "Ta", "Ta", "Ta", "Ta", "Ta", "Ta", "Ta", "Ta", "Ta", "Ta", "Ta", "Ta", "Ta", "Ta", "Ta", "Ta", "C", "C", "C", "C", "C", "C", "C", "C", "C", "Ta", "Ta", "Ta", "Ta", "Ta", "Ta", "Ta", "Ta", "Ta"], "cartesian_positions_angstrom": [[-5.287, 6.505, -14.141], [-2.233, 7.361, -14.136], [-3.082, 4.314, -14.137], [-4.422, 9.56, -14.083], [-0.044, 5.188, -14.108], [-7.456, 8.704, -14.064], [-0.929, 2.146, -14.069], [-10.51, 7.825, -14.042], [2.126, 3.022, -14.046], [-6.59, 5.19, -12.926], [-0.488, 6.943, -12.929], [-3.536, 6.037, -12.921], [-8.762, 7.382, -12.852], [-5.705, 8.268, -12.85], [0.816, 1.732, -12.838], [-7.869, 10.448, -12.829], [-1.354, 3.884, -12.851], [1.68, 4.757, -12.825], [-4.835, 4.776, -11.715], [-3.953, 7.776, -11.674], [-6.987, 6.935, -11.66], [-1.764, 5.652, -11.646], [-2.701, 2.602, -11.611], [-9.172, 9.149, -11.575], [-0.466, 0.467, -11.564], [0.374, 3.503, -11.578], [-6.122, 10.016, -11.508], [-7.752, 5.381, -9.59], [-8.196, 10.613, -9.581], [-0.179, 5.224, -9.581], [-5.206, 6.369, -9.614], [-1.671, 1.937, -9.268], [-7.985, 8.02, -9.237], [1.079, 1.841, -9.278], [-3.826, 3.941, -9.176], [-2.579, 6.383, -9.291], [-6.057, 9.951, -8.826], [-1.714, 3.948, -7.708], [1.964, 3.914, -7.79], [-5.971, 4.302, -7.668], [-5.797, 7.819, -7.629], [-9.946, 8.003, -7.459], [-0.134, 0.005, -6.18], [-3.881, 7.858, -6.193], [-7.812, 7.843, -6.244], [0.1, 3.909, -6.219], [-3.861, 3.903, -6.318], [0.0, 1.96, -4.852], [-7.841, 5.881, -4.852], [-7.841, 9.802, -4.852], [0.0, 5.881, -4.852], [-3.921, 5.881, -4.852], [-5.881, 9.802, -3.465], [-1.96, 5.881, -3.465], [-5.881, 5.881, -3.465], [1.96, 1.96, -3.465], [-1.96, 1.96, -3.465], [-9.802, 7.841, -2.079], [-5.881, 3.921, -2.079], [-5.881, 7.841, -2.079], [1.96, 3.921, -2.079], [-1.96, 3.921, -2.079], [-3.921, 7.841, -0.693], [0.0, 3.921, -0.693], [-3.921, 3.921, -0.693], [-7.841, 7.841, -0.693], [0.0, 0.0, -0.693], [-7.841, 5.881, 0.693], [0.0, 5.881, 0.693], [-3.921, 5.881, 0.693], [-7.841, 9.802, 0.693], [0.0, 1.96, 0.693], [-1.96, 5.881, 2.079], [1.96, 1.96, 2.079], [-1.96, 1.96, 2.079], [-5.881, 5.881, 2.079], [-5.881, 9.802, 2.079], [-5.881, 3.921, 3.465], [1.96, 3.921, 3.465], [-1.96, 3.921, 3.465], [-5.881, 7.841, 3.465], [-9.802, 7.841, 3.465], [0.0, 3.921, 4.852], [-7.841, 7.841, 4.852], [0.0, 0.0, 4.852], [-3.921, 3.921, 4.852], [-3.921, 7.841, 4.852], [-0.026, 5.864, 6.171], [-7.836, 9.852, 6.239], [0.011, 1.935, 6.27], [-3.939, 5.936, 6.261], [-7.8, 5.818, 6.28], [-2.027, 1.982, 7.563], [-5.871, 9.793, 7.646], [-1.942, 5.883, 7.604], [-9.783, 9.812, 7.681], [-5.846, 5.864, 7.764], [1.569, 4.0, 8.938], [-2.558, 3.934, 8.861], [-6.547, 7.871, 8.945], [-5.104, 3.836, 8.907], [-9.114, 7.816, 8.93], [-0.607, 0.317, 10.411], [0.262, 5.162, 10.98], [-4.054, 6.287, 11.088], [-7.392, 5.385, 11.112], [-1.99, 4.11, 11.216], [0.598, 2.183, 11.131], [-1.244, 7.331, 11.268], [-6.239, 8.28, 11.327], [-9.221, 7.575, 11.338], [-8.195, 10.049, 11.335], [2.981, 4.418, 13.147], [-3.234, 2.826, 13.172], [-0.187, 3.619, 13.215], [-5.414, 4.98, 13.269], [-9.691, 9.277, 13.312], [-2.327, 5.855, 13.238], [-7.525, 7.117, 13.336], [-6.589, 10.131, 13.304], [-4.523, 7.98, 13.327], [-1.457, 2.306, 14.403], [1.62, 3.225, 14.444], [-0.583, 5.393, 14.454], [-3.631, 4.523, 14.478], [-11.037, 7.979, 14.494], [-2.742, 7.571, 14.53], [-5.8, 6.703, 14.578], [-7.955, 8.857, 14.563], [-4.902, 9.723, 14.589], [1.188, 4.964, 15.644], [0.296, 1.912, 15.685], [-1.87, 4.074, 15.684], [-0.987, 7.123, 15.715], [-8.414, 10.624, 15.725], [-4.036, 6.24, 15.749], [-9.295, 7.566, 15.772], [-7.094, 5.376, 15.788], [-6.233, 8.433, 15.809], [-7.502, 7.167, 18.197], [-4.452, 8.043, 18.192], [-9.672, 9.346, 18.16], [-6.628, 10.217, 18.187], [-0.083, 3.692, 18.118], [2.966, 4.558, 18.132], [-2.266, 5.868, 18.144], [-3.134, 2.82, 18.127], [-5.319, 4.996, 18.171], [-7.933, 8.916, 19.428], [-4.887, 9.786, 19.438], [1.66, 3.258, 19.382], [-10.98, 8.047, 19.406], [-0.514, 5.437, 19.372], [-1.386, 2.387, 19.369], [-2.697, 7.611, 19.412], [-3.564, 4.564, 19.389], [-5.755, 6.737, 19.432], [-6.186, 8.482, 20.681], [-7.055, 5.437, 20.671], [-8.364, 10.671, 20.655], [-9.237, 7.617, 20.676], [1.233, 5.005, 20.613], [0.356, 1.96, 20.625], [-0.945, 7.18, 20.628], [-1.813, 4.13, 20.617], [-4.001, 6.306, 20.649]]}}], "notes_on_the_results": {"notes": ["the search could add or remove atoms at the chemical potentials given, as if from a reservoir, and the interface energy includes what that gained; had the two crystals been their only source, with pure elements left over, the same cells would give 1.48 J/m², or less if those elements reacted in turn"]}, "run_times": ["structure search with the learned potential PET-MAD, 7 runs (97 to 209 atoms): 443 to 867 s each on 16 vCPUs (AMD EPYC).", "r²SCAN relaxation in our DFT code (166 atoms): 1,034 s on 16 vCPUs (AMD EPYC).", "r²SCAN single point in our DFT code (166 atoms): 692 s on 16 vCPUs (AMD EPYC)."]}